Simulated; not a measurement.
{"formula": "Pd2HfGa", "space_group": "Pmmn", "property": "relaxed structure and formation energy", "method": {"name": "r²SCAN", "program": "dft", "known_error": "On alloys and other crystals with few anions or none in our tests, it missed measured formation enthalpies by 0.05 eV per atom and volumes by 1.5% on average. Its competing phases and elements may have used any of our builds. Put on one zero, their energies agreed within 0.13 meV per atom in nine of ten, but about one magnetic run in fifty ended in another state."}, "notes": ["A learned potential took the relaxation's first steps, and DFT finished it. No distortion of lower symmetry was looked for, except any that an order of spins or orbitals brings, so the crystal may be unstable against one.", "The values with spin–orbit coupling rest on a further run, with no atom moved. All the others leave it out.", "The hull is built from a list of measured and predicted phases of these elements, in the same method. Most of those were relaxed by a learned potential and then loosely by DFT, which in a few left the potential's cell as it was.", "In our tests the cohesive energies of 22 transition metals missed by 0.4 eV per atom on average, and a compound carries its elements' errors in proportion.", "The states at the Fermi level are averaged over about 0.1 eV.", "The formation energy is relative to fcc Pd (ferromagnetic in r²SCAN, unlike the real metal; the moments lower that metal by about 10 meV per Pd atom), hcp Hf and α-Ga."], "values": {"formation_energy_eV_per_atom": -0.748, "energy_above_hull_meV_per_atom": 29, "cohesive_energy_eV_per_atom": 5.1, "band_gap_eV": 0.0, "states_at_fermi_level_per_eV_per_atom": 0.58, "unenhanced_sommerfeld_coefficient_mJ_per_K2_per_mol_of_atoms": 1.38, "density_g_per_cm3": 11.91, "volume_Å3_per_atom": 16.06, "magnetic_order": "none", "formation_energy_with_spin_orbit_eV_per_atom": -0.748, "band_gap_with_spin_orbit_eV": 0.0, "states_at_fermi_level_with_spin_orbit_per_eV_per_atom": 0.59, "dimensions_of_bonding": 3, "is_polar": false, "nearest_neighbours_Å": {"Pd–Ga": 2.69, "Pd–Hf": 2.76}, "neighbours": {"Pd": "4 Ga (1 at 2.69 and 3 at 2.83 Å), 4 Hf (1 at 2.76, 1 at 2.80 and 2 at 2.84 Å) and 4 Pd (1 at 2.83, 1 at 2.90 and 2 at 2.92 Å) [anticuboctahedron]", "Hf": "8 Pd (2 at 2.76, 2 at 2.80 and 4 at 2.84 Å) and 4 Ga (2 at 2.87 and 2 at 2.96 Å) [anticuboctahedron]", "Ga": "8 Pd (2 at 2.69 and 6 at 2.83 Å) and 4 Hf (2 at 2.87 and 2 at 2.96 Å) [anticuboctahedron]"}, "lowest_mixture_of_other_formulas": [{"formula": "HfPdGa", "space_group": "P-62c", "share_of_atoms": 0.5, "formation_energy_eV_per_atom": -0.749, "structure_is_from": "the Materials Project"}, {"formula": "HfPd3", "space_group": "P6_3/mmc", "share_of_atoms": 0.333, "formation_energy_eV_per_atom": -0.881, "structure_is_from": "the Materials Project"}, {"formula": "PdGa", "space_group": "P2_13", "share_of_atoms": 0.167, "formation_energy_eV_per_atom": -0.656, "structure_is_from": "the Materials Project"}], "energy_above_that_mixture_meV_per_atom": 29}, "structure": {"origin_choice": 2, "cell": {"a": 4.723, "b": 5.732, "c": 4.747}, "sites": [["Pd", "4e", 0.25, 0.5029, 0.1811], ["Hf", "2a", 0.25, 0.25, 0.6767], ["Ga", "2b", 0.25, 0.75, 0.6982]], "relaxed_in": "r²SCAN", "before_relaxation": {"source": "a calculated one from the Alexandria database", "space_group": "Pmmn", "origin_choice": 2, "cell": {"a": 4.749, "b": 5.77, "c": 4.792}, "sites": [["Pd", "4e", 0.25, 0.5018, 0.1828], ["Hf", "2a", 0.25, 0.25, 0.6787], ["Ga", "2b", 0.25, 0.75, 0.6983]]}}, "notes_on_the_results": {"notes": ["Another structure of this formula, one from Alexandria in space group P6_3/mmc, lies 15 meV per atom below the crystal. That structure has a formation energy of −0.763 eV per atom and 16.8 Å³ per atom, and is listed with 8 atoms in its primitive cell. On its own mesh of k-points, that structure's gap is zero in r²SCAN.", "No lower state came from starting with parallel or opposed spins."]}, "run_times": {"relaxation_and_ground_state": ["The learned potential PET-MAD, first guess at the structure, which DFT may not use (8 atoms): 17 s on 4 vCPUs (Intel Xeon).", "r²SCAN single point, 9 runs (8 atoms): from 13 s (72 k-points, spin-polarised) to 39 s (240 k-points, spin-polarised, light settings) on 4 vCPUs (Intel Xeon), summing to 3.9 min.", "r²SCAN single point, 2 runs (16 atoms, 120 k-points, spin-polarised, light settings): 8 to 10 s each on 16 vCPUs (AMD EPYC).", "r²SCAN relaxation (8 atoms, 300 k-points, 8 steps): 10 s on 16 vCPUs (AMD EPYC).", "r²SCAN single point with band energies (8 atoms, 360 k-points, bands at 300 k-points): 6 s on 16 vCPUs (AMD EPYC).", "r²SCAN single point with density of states (8 atoms, 180 k-points, 1,440-point k-mesh for the density of states): 7 s on 16 vCPUs (AMD EPYC).", "r²SCAN+SOC single point with density of states (8 atoms, 180 k-points, 1,440-point k-mesh for the density of states): 23 s on 16 vCPUs (AMD EPYC).", "Together these used 34 vCPU-minutes."]}}